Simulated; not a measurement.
{"formula": "HfTiV4", "space_group": "F-43m", "property": "plasma frequency and Fermi velocity", "method": {"name": "r²SCAN", "program": "The DFT code and BoltzTraP2 26.3.1", "known_error": "In our tests on 28 metals, its plasma frequencies missed the measured ones by 13% in the median and were mostly too high, most of all in the magnets Fe and FeSn, at 1.7 and 2.6 times the measured."}, "notes": ["BoltzTraP2 interpolated the bands from 290 irreducible k-points. The sums over the Fermi surface are at 300 K, without spin–orbit coupling, averaged over magnetic domains. The plasma frequency is Drude's, unscreened. All electrons are taken to have one mean free path λ, which isn't calculated. Correlations that make electrons heavier are left out.", "These are the figures of the magnetic order that is given, and can change much with that order.", "The remaining notes are on the crystal's structure and ground state.", "r²SCAN can give a metal moments that are too large, or that the real one lacks, and can choose the wrong order."], "caution": "The crystal's structure or ground state is in some doubt; see the notes after the results.", "values": {"plasma_frequency_eV": 1.98, "rms_fermi_velocity_1e5_m_per_s": 1.38, "resistivity_times_mean_free_path_1e-16_ohm_m2": 19.0}, "structure": {"cell": {"a": 7.276}, "sites": [["Hf", "4a", 0, 0, 0], ["Ti", "4c", 0.25, 0.25, 0.25], ["V", "16e", 0.6253, 0.6253, 0.6253]], "relaxed_in": "r²SCAN", "starting_structure": "a calculated one from the Alexandria database"}, "ground_state": {"method": "r²SCAN", "program": "dft", "energy_above_hull_meV_per_atom": 82, "magnetic_order": "antiferromagnetic", "kind_of_order_is_decided_in_this_method": false}, "notes_on_the_results": {"notes": ["On their own k-mesh, these sums have 1.26 states per eV and atom at the Fermi level.", "The remaining notes are on the crystal's structure and ground state.", "The magnetic order is undecided, since the lowest states are too close to rank with confidence.", "In its magnetic order, a distortion strains the crystal by up to 1.1% and shifts atoms by up to 0.03 Å, which is averaged out in the structure that is given."]}, "run_times": {"this_property": ["r²SCAN single point with band energies, 5 runs (12 atoms, 512 k-points, spin-polarised): from 42 s (bands at 50 k-points) to 2.0 min (bands at 320 k-points) on 16 vCPUs, summing to 6.7 min.", "BoltzTraP2, band interpolation and Boltzmann transport, 3 runs (12 atoms, 26 bands): from 7 s (132 irreducible k-points) to 9 s (290 irreducible k-points) on 4 vCPUs (AMD EPYC), summing to 24 s.", "Together these used 1.8 vCPU-hours."]}}